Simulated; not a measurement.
{"formula": "Ca3PbO", "space_group": "Pm-3m", "property": "spin–orbit splittings at the band edges", "method": {"name": "r²SCAN with spin–orbit coupling", "program": "dft", "known_error": "In our tests on 11 semiconductors with no atom heavier than tellurium, r²SCAN's split-off energies were typically 5% under the measured ones (in Carrier and Wei, arXiv:cond-mat/0403409), while its gaps are usually too narrow, and its spin splittings have had only one test against measurement (Sakano et al., arXiv:1205.3005)."}, "notes": ["The bands, and so the gap, were made self-consistent with spin–orbit coupling, with no atom moved.", "The remaining notes are on the crystal's structure and ground state.", "Without spin–orbit coupling, the gap in r²SCAN of a compound of Pb, Bi or Po can be far wider than the real one, as it is in PbTe and Bi₂Te₃.", "With spin–orbit coupling a gap in r²SCAN is usually too narrow, so it needn't be nearer the real one than the gap without."], "values": {"r²SCAN_gap_without_the_coupling_eV": 0.19, "r²SCAN_gap_with_the_coupling_eV": 0.0}, "structure": {"cell": {"a": 4.837}, "sites": [["Ca", "3c", 0, 0.5, 0.5], ["Pb", "1a", 0, 0, 0], ["O", "1b", 0.5, 0.5, 0.5]], "relaxed_in": "r²SCAN", "starting_structure": "a measured one from the Crystallography Open Database"}, "ground_state": {"method": "r²SCAN", "program": "dft", "energy_above_hull_meV_per_atom": 0, "magnetic_order": "none"}, "notes_on_the_results": {"notes": ["With the coupling any gap is under 0.05 eV in this functional, so there are no band edges to tell of."]}, "run_times": {"this_property": ["r²SCAN+SOC single point with band energies (5 atoms, 128 k-points, with a search for the band edges over many further k-points): 14 s on 16 vCPUs (AMD EPYC)."]}}